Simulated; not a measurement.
{"formula": "Sc5Ir4Pd", "space_group": "P4/mmm", "property": "relaxed structure and formation energy", "method": {"name": "r²SCAN", "program": "our DFT code", "known_error": "On alloys and other crystals with few anions or none in our tests, it missed measured formation enthalpies by 0.05 eV per atom and volumes by 1.5% on average. Its competing phases and elements may have used any of our builds. Put on one zero, their energies agreed within 0.13 meV per atom in nine of ten, but about one magnetic run in fifty ended in another state."}, "notes": ["A learned potential took the relaxation's first steps, and DFT finished it. No distortion of lower symmetry was looked for, except any that an order of spins or orbitals brings, so the crystal may be unstable against one.", "The values with spin–orbit coupling rest on a further run, with no atom moved. All the others leave it out. In our tests on six compounds, our DFT code and VASP differed by 0.01 eV per atom on average in the coupling's effect on the formation energy.", "The hull is built from a list of measured and predicted phases of these elements, in the same method. Most of those were relaxed by a learned potential and then loosely by DFT, which in a few left the potential's cell as it was.", "In our tests the cohesive energies of 22 transition metals missed by 0.4 eV per atom on average, and a compound carries its elements' errors in proportion.", "The states at the Fermi level are averaged over about 0.1 eV.", "A label such as Sc1 counts that element's sites, in the structure's order.", "The formation energy is relative to hcp Sc (ferromagnetic in r²SCAN, unlike the real metal; the moments lower that metal by about 40 meV per Sc atom), fcc Ir and fcc Pd (ferromagnetic in r²SCAN, unlike the real metal; the moments lower that metal by about 10 meV per Pd atom).", "Our list of phases has no other structure of this formula, so none was compared."], "structure": {"cell": {"a": 3.162, "c": 16.843}, "sites": [["Sc", "1a", 0, 0, 0], ["Sc", "2g", 0, 0, 0.196], ["Sc", "2g", 0, 0, 0.3931], ["Ir", "2h", 0.5, 0.5, 0.0983], ["Ir", "2h", 0.5, 0.5, 0.2966], ["Pd", "1d", 0.5, 0.5, 0.5]], "relaxed_in": "r²SCAN", "before_relaxation": {"source": "a calculated one from the Alexandria database", "space_group": "P4/mmm", "cell": {"a": 3.175, "c": 16.94}, "sites": [["Sc", "1a", 0, 0, 0], ["Sc", "2g", 0, 0, 0.1973], ["Sc", "2g", 0, 0, 0.3952], ["Ir", "2h", 0.5, 0.5, 0.0988], ["Ir", "2h", 0.5, 0.5, 0.2975], ["Pd", "1d", 0.5, 0.5, 0.5]]}}, "values": {"formation_energy_eV_per_atom": -1.085, "energy_above_hull_meV_per_atom": 4, "cohesive_energy_eV_per_atom": 6.36, "band_gap_eV": 0.0, "states_at_fermi_level_per_eV_per_atom": 0.27, "unenhanced_sommerfeld_coefficient_mJ_per_K2_per_mol_of_atoms": 0.63, "density_g_per_cm3": 10.85, "volume_Å3_per_atom": 16.84, "magnetic_order": "none", "formation_energy_with_spin_orbit_eV_per_atom": -1.069, "band_gap_with_spin_orbit_eV": 0.0, "states_at_fermi_level_with_spin_orbit_per_eV_per_atom": 0.29, "dimensions_of_bonding": 3, "is_polar": false, "nearest_neighbours_Å": {"Sc–Ir": 2.76, "Sc–Pd": 2.87}, "neighbours": {"Sc1": "8 Ir at 2.78 Å and 6 Sc (4 at 3.16 and 2 at 3.30 Å)", "Sc2": "8 Ir (4 at 2.78 and 4 at 2.81 Å) and 6 Sc (4 at 3.16, 1 at 3.30 and 1 at 3.32 Å)", "Sc3": "4 Ir at 2.76 Å, 4 Pd at 2.87 Å and 6 Sc (4 at 3.16, 1 at 3.32 and 1 at 3.60 Å)", "Ir1": "8 Sc at 2.78 Å and 4 Ir at 3.16 Å", "Ir2": "8 Sc (4 at 2.76 and 4 at 2.81 Å) and 4 Ir at 3.16 Å", "Pd": "8 Sc at 2.87 Å and 4 Pd at 3.16 Å"}, "shortest_distances_of_other_pairs_Å": {"Ir–Pd": 3.43}, "lowest_mixture_of_other_formulas": [{"formula": "ScIr", "space_group": "Pm-3m", "share_of_atoms": 0.6, "formation_energy_eV_per_atom": -1.122, "structure_is_from": "the Materials Project"}, {"formula": "Sc2IrPd", "space_group": "Fm-3m", "share_of_atoms": 0.4, "formation_energy_eV_per_atom": -1.041, "structure_is_from": "the Materials Project"}], "energy_above_that_mixture_meV_per_atom": 4}, "notes_on_the_results": {"notes": ["The relaxed crystal is itself among the listed phases, one from Alexandria.", "No lower state came from starting with parallel spins."]}, "run_times": {"relaxation_and_ground_state": ["The learned potential PET-MAD, first guess at the structure, which DFT may not use (10 atoms): 12 s on 4 vCPUs (Intel Xeon).", "Our DFT code, r²SCAN single point, 5 runs (10 atoms): from 9 s (256 k-points, light settings) to 18 s (256 k-points, spin-polarised, light settings) on 4 vCPUs (AMD EPYC), summing to 65 s.", "Our DFT code, r²SCAN relaxation, 2 runs (10 atoms): 9 s (256 k-points, 7 steps) and 11 s (484 k-points, 4 steps) on 16 vCPUs (AMD EPYC).", "Our DFT code, r²SCAN single point with band energies (10 atoms, 324 k-points, bands at 162 k-points): 9 s on 16 vCPUs (AMD EPYC).", "Our DFT code, r²SCAN single point with density of states (10 atoms, 162 k-points, 1,296-point k-mesh for the density of states): 17 s on 4 vCPUs (AMD EPYC).", "Our DFT code, r²SCAN+SOC single point with density of states (10 atoms, 162 k-points, 1,296-point k-mesh for the density of states): 27 s on 16 vCPUs (AMD EPYC).", "Together these used 21 vCPU-minutes."]}}